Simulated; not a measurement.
{"formula": "HoAu3", "space_group": "Pmmn", "property": "relaxed structure and ground state", "method": {"name": "r²SCAN+D4", "program": "our DFT code", "in_general": "The crystal is relaxed with density functional theory in our DFT code, a plane-wave PAW code, using r²SCAN+D4, with spin. That is r²SCAN, a meta-GGA functional, with the D4 correction for dispersion forces. DFT starts from a learned potential's guess (PET-MAD or PET-OMat) where that lies near the starting structure, and from the starting structure too where the guess goes far. A few collinear magnetic orders are tried wherever a moment survives, and the relaxation keeps the starting symmetry unless such an order lowers it. All this is at 0 K, for perfectly ordered crystals, without zero-point energy, spin–orbit coupling or a Hubbard U. D4 adds an attraction between pairs of atoms, whose strength goes by their elements, their numbers of neighbours and their estimated charges, and a term for triples. For many elements the pairs' strength can change abruptly with the number of neighbours, which put steps of up to 40 meV per atom in the energies of their measured crystals as we scaled the cells. Such steps turned up with Be, Na, Mg, K, Ca, Cr, Mn, Fe, Co, Ni, Rb, Sr, Tc, Ru, Pd, In, Sn, Cs, Ba, Eu, Re, Os, Tl and Pb, though seldom with some of them. Smaller ones, of up to about 7 meV per atom, also turned up with some of the other elements, most often Mo and W.", "caveats": ["Holding 4f in the core leaves false steps in formation energy. Beyond La's own error against measurement, our sesquioxides in plain r²SCAN are bound too weakly by 0.4 eV for each Pr, 0.25 for Nd and 0.1 for Sm, and too strongly by up to 0.1 for Tb to Er and 0.2 for Tm.", "The steps are smaller in alloys. The energy above competing phases mostly cancels these steps. A frozen 4f shell overstates the lanthanides' contraction. In our r²SCAN tests against measured cells, insulators' volumes were typically 2% too large with Pr or Nd and 1 to 2% too small with Dy to Tm, against 0.5% too large with Y, La or Lu.", "Our PAW files hold the 4f electrons of Ho in the core, as those of a trivalent ion, so its 4f moments and levels are left out unless a method treats that shell by name."]}, "notes": ["Ho is calculated as trivalent, with its 4f electrons held in the core, so their moment and levels are left out. Its PAW file is pslibrary's, regenerated by Quantum ESPRESSO 7.5's atomic code with an added f projector that was set by agreement with VASP.", "Holding 4f in the core leaves false steps in formation energy. Beyond La's own error against measurement, our sesquioxides in plain r²SCAN are bound too weakly by 0.4 eV for each Pr, 0.25 for Nd and 0.1 for Sm, and too strongly by up to 0.1 for Tb to Er and 0.2 for Tm. Gd's and Lu's, with 4f in the valence, are 0.15 and 0.2 too weak on that scale. The steps are smaller in alloys. The energy above competing phases mostly cancels these steps. A frozen 4f shell overstates the lanthanides' contraction. In our r²SCAN tests against measured cells, insulators' volumes were typically 2% too large with Pr or Nd and 1 to 2% too small with Dy to Tm, against 0.5% too large with Y, La or Lu."], "values": {"volume_Å3_per_atom": 19.26, "density_g_per_cm3": 16.29, "formation_energy_eV_per_atom": -0.785, "band_gap_eV": 0.0, "magnetic_order_without_4f_moments": "none"}, "structure": {"origin_choice": 2, "cell": {"a": 4.976, "b": 6.09, "c": 5.086}, "sites": [["Ho", "2a", 0.25, 0.25, 0.1562], ["Au", "2b", 0.25, 0.75, 0.1658], ["Au", "4e", 0.25, -0.0061, 0.6615]], "relaxed_in": "r²SCAN+D4", "starting_structure": "a measured one from the Crystallography Open Database", "before_relaxation": {"space_group": "Pmmn", "origin_choice": 2, "cell": {"a": 4.966, "b": 6.06, "c": 5.086}, "sites": [["Ho", "2a", 0.25, 0.25, 0.155], ["Au", "2b", 0.25, 0.75, 0.155], ["Au", "4e", 0.25, 0, 0.655]]}}, "measured": ["Measured at an unlisted temperature: a = 4.966 Å, b = 6.060 Å and c = 5.086 Å (McMasters et al., Journal of the Less Common Metals, 1971; COD 1510499). The relaxed volume is 0.7% larger. In the measured cell, the relaxed fractional coordinates put every atom within 0.06 Å of its measured place."], "notes_on_the_results": {"notes": ["Relaxed HoAu₃: space group Pmmn, 8 atoms in the primitive cell, 19.26 Å³ per atom, 16.29 g/cm³", "Neighbours: Ho has 12 Au at 2.96 to 3.05 Å [anticuboctahedron]. Au1 has 8 Au (2 at 2.93, 2 at 2.96 and 4 at 3.06 Å) and 4 Ho (2 at 2.98 and 2 at 3.05 Å) [anticuboctahedron]. Au2 has 8 Au at 2.93 to 3.12 Å and 4 Ho (1 at 2.96, 1 at 3.01 and 2 at 3.04 Å) [anticuboctahedron].", "Formation energy: −0.785 eV per atom, from hcp Ho (space group P6_3/mmc, with weak ferromagnetic 5d moments in r²SCAN+D4) and fcc Au (space group Fm-3m).", "Magnetism: no moments. No lower state came from starting with parallel spins. Ho's 4f moment is left out, since its 4f electrons are held in the core.", "Band gap (r²SCAN+D4): none, so it is a metal. The density of states at the Fermi level, averaged over about 0.1 eV, is 0.31 per eV per atom."]}, "run_times": {"this_calculation": ["Our DFT code, r²SCAN+D4 single point, 5 runs (8 atoms): from 10 s (200 k-points, light settings) to 21 s (588 k-points) on 4 vCPUs (AMD EPYC), summing to 69 s.", "Our DFT code, r²SCAN+D4 relaxation, 2 runs (8 atoms): 5 s (240 k-points, 5 steps) and 17 s (588 k-points, 6 steps) on 16 vCPUs.", "Our DFT code, r²SCAN+D4 single point with band energies (8 atoms, 300 k-points, bands at 255 k-points): 8 s on 16 vCPUs (AMD EPYC).", "Together these used 13 vCPU-minutes."]}}